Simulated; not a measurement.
{"series": "on several surfaces: first Zr(NMe₂)₄ binds at X–H and loses NMe₂ as HNMe₂; and in this step one grafted NMe₂ takes a hydrogen from another and leaves as HNMe₂", "what_changes": "the surface", "about": "These values are gathered from the members' own records, and the series may have further members that aren't given here. A pair of members is compared in the methods that have both. The methods disagree on it if two put it in opposite orders, each by more than any stated margin, and it's otherwise too close to tell if one is within that margin. Signs are counted likewise. A percentage is null where the mean size is within the margin. Agreement between methods doesn't show that they're right.", "quantities": [{"quantity": "the barrier from the lowest earlier minimum on the surface to the saddle, in eV", "methods_and_checks": ["Plane-wave PAW DFT on slabs in the DFT code, with no zero-point terms. A learned potential proposed the structures, r²SCAN+rVV10 converged them, and any other method is a single point on those. This sort of step hasn't been checked against measurements. Where 17 of our saddles' energies from the gas were set against experiments, mostly for small molecules on silicon and metals, r²SCAN+rVV10 was off by 0.38 eV on average (70% of their mean size), and too low in 16. On the same structures the error was 0.30 eV (55%) in rev-vdW-DF2, 0.28 eV (51%) in RPBE. RPBE has no dispersion term, so can put a state that dispersion binds, as it does a large adsorbed molecule, far too high. The methods' agreement is therefore also counted without it."], "members": [{"member": "hydroxylated monoclinic ZrO₂(-111), with 4.5 bridging OH per nm²", "r²SCAN+rVV10": 1.59, "HSE06-D3(BJ)": 1.59, "rev-vdW-DF2": 1.52, "RPBE": 1.53, "ωB97M-V": 1.77}, {"member": "α-cristobalite SiO₂(101) with 4.9 single silanols per nm²", "note": "Its own record lists a doubt. It counts from a metastable form of the surface, which other members may not.", "r²SCAN+rVV10": 1.32, "HSE06-D3(BJ)": 1.34, "rev-vdW-DF2": 1.3, "RPBE": 1.42, "ωB97M-V": 1.49}], "agreement": {"margin": 0.03, "all methods but RPBE": {"on_each_member's_sign": {"agree": 2, "disagree": 0}, "on_each_pair's_order": {"agree": 1, "disagree": 0}}, "all methods": {"on_each_member's_sign": {"agree": 2, "disagree": 0}, "on_each_pair's_order": {"agree": 1, "disagree": 0}}, "HSE06-D3(BJ) against r²SCAN+rVV10": {"on_each_member's_sign": {"agree": 2, "disagree": 0}, "on_each_pair's_order": {"agree": 1, "disagree": 0}, "mean_difference": 0.01, "mean_absolute_difference_as_percent_of_the_mean_size": 0.7, "mean_absolute_difference_in_changes_between_members_as_percent_of_their_mean_size": 7.4}, "rev-vdW-DF2 against r²SCAN+rVV10": {"on_each_member's_sign": {"agree": 2, "disagree": 0}, "on_each_pair's_order": {"agree": 1, "disagree": 0}, "mean_difference": -0.045, "mean_absolute_difference_as_percent_of_the_mean_size": 3.1, "mean_absolute_difference_in_changes_between_members_as_percent_of_their_mean_size": 18.5}, "ωB97M-V against r²SCAN+rVV10": {"on_each_member's_sign": {"agree": 2, "disagree": 0}, "on_each_pair's_order": {"agree": 1, "disagree": 0}, "mean_difference": 0.175, "mean_absolute_difference_as_percent_of_the_mean_size": 12.0, "mean_absolute_difference_in_changes_between_members_as_percent_of_their_mean_size": 3.7}, "RPBE against r²SCAN+rVV10": {"on_each_member's_sign": {"agree": 2, "disagree": 0}, "on_each_pair's_order": {"agree": 1, "disagree": 0}, "mean_difference": 0.02, "mean_absolute_difference_as_percent_of_the_mean_size": 5.5, "mean_absolute_difference_in_changes_between_members_as_percent_of_their_mean_size": 59.3}}}, {"quantity": "the largest rise on the whole way from the reactants to the products, any desorption included, in eV", "methods_and_checks": ["Plane-wave PAW DFT on slabs in the DFT code, with no zero-point terms. A learned potential proposed the structures, r²SCAN+rVV10 converged them, and any other method is a single point on those. This sort of step hasn't been checked against measurements. Where 17 of our saddles' energies from the gas were set against experiments, mostly for small molecules on silicon and metals, r²SCAN+rVV10 was off by 0.38 eV on average (70% of their mean size), and too low in 16. On the same structures the error was 0.30 eV (55%) in rev-vdW-DF2, 0.28 eV (51%) in RPBE. RPBE has no dispersion term, so can put a state that dispersion binds, as it does a large adsorbed molecule, far too high. The methods' agreement is therefore also counted without it."], "members": [{"member": "hydroxylated monoclinic ZrO₂(-111), with 4.5 bridging OH per nm²", "r²SCAN+rVV10": 2.22, "HSE06-D3(BJ)": 2.15, "rev-vdW-DF2": 2.1, "RPBE": 1.53, "ωB97M-V": 2.25}, {"member": "α-cristobalite SiO₂(101) with 4.9 single silanols per nm²", "note": "Its own record lists a doubt. It counts from a metastable form of the surface, which other members may not.", "r²SCAN+rVV10": 1.32, "HSE06-D3(BJ)": 1.34, "rev-vdW-DF2": 1.3, "RPBE": 1.42, "ωB97M-V": 1.49}], "agreement": {"margin": 0.03, "all methods but RPBE": {"on_each_member's_sign": {"agree": 2, "disagree": 0}, "on_each_pair's_order": {"agree": 1, "disagree": 0}}, "all methods": {"on_each_member's_sign": {"agree": 2, "disagree": 0}, "on_each_pair's_order": {"agree": 1, "disagree": 0}}, "HSE06-D3(BJ) against r²SCAN+rVV10": {"on_each_member's_sign": {"agree": 2, "disagree": 0}, "on_each_pair's_order": {"agree": 1, "disagree": 0}, "mean_difference": -0.025, "mean_absolute_difference_as_percent_of_the_mean_size": 2.5, "mean_absolute_difference_in_changes_between_members_as_percent_of_their_mean_size": 10.0}, "rev-vdW-DF2 against r²SCAN+rVV10": {"on_each_member's_sign": {"agree": 2, "disagree": 0}, "on_each_pair's_order": {"agree": 1, "disagree": 0}, "mean_difference": -0.07, "mean_absolute_difference_as_percent_of_the_mean_size": 4.0, "mean_absolute_difference_in_changes_between_members_as_percent_of_their_mean_size": 11.1}, "ωB97M-V against r²SCAN+rVV10": {"on_each_member's_sign": {"agree": 2, "disagree": 0}, "on_each_pair's_order": {"agree": 1, "disagree": 0}, "mean_difference": 0.1, "mean_absolute_difference_as_percent_of_the_mean_size": 5.6, "mean_absolute_difference_in_changes_between_members_as_percent_of_their_mean_size": 15.6}, "RPBE against r²SCAN+rVV10": {"on_each_member's_sign": {"agree": 2, "disagree": 0}, "on_each_pair's_order": {"agree": 1, "disagree": 0}, "mean_difference": -0.295, "mean_absolute_difference_as_percent_of_the_mean_size": 22.3, "mean_absolute_difference_in_changes_between_members_as_percent_of_their_mean_size": 87.8}}}]}